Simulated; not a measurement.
{"what": "the Al 2p and O 1s XPS lines at a defect", "defect": "Al in place of In", "passivant": "H", "place": "3.0 Å into the amorphous In₂O₃ from interface 1, amorphous In₂O₃ under amorphous HfO₂", "stack": "amorphous HfO₂ on amorphous In₂O₃", "series": ["XPS lines: H beside Al on the In site of amorphous In₂O₃ in a stack of amorphous HfO₂ on amorphous In₂O₃, by its depth at interface 1, amorphous In₂O₃ under amorphous HfO₂"], "model": "The clean cell has 250 atoms and is 11.0 × 11.0 Å in the plane. It repeats 14 Å of amorphous In₂O₃ and 12 Å of amorphous HfO₂, with no vacuum. The periodic stack has 14 Å of amorphous In₂O₃ and 12 Å of amorphous HfO₂, with two abrupt interfaces and no hydrogen. Both glasses were melted and quenched together, with walls to keep their cations from mixing, on the learned potential NEP89, and then annealed on the learned potential PET-MAD, while a restraint kept the layers from polarising along the normal. This one was chosen from 8 that r²SCAN relaxed, by their energies, gaps, built-in fields and odd coordinations. r²SCAN aged it by keeping whichever of 420 local disturbances lowered it without ordering the glass further, and relaxed its atoms and its period at a fixed area. It is one model of many possible local structures.", "method": "XPS binding energies by ΔSCF in VASP 6.6.1, with plane waves to 420 eV and PAW potentials, in the screened hybrid HSE06, the meta-GGA r²SCAN and the GGA PBEsol, each self-consistent. A binding energy is the total energy with one core electron taken from one atom, less the ground state's, with the atoms held. The valence electrons relax about the hole. The hole is spherical and has no spin, and the other core electrons are frozen, so there are no multiplets, spin–orbit splittings, satellites or widths. The structures were relaxed beforehand in our DFT code's HSE06. The runs have the one k-point (¼, ¼, ¼). The electron leaves the cell, and the hole's periodic images are removed by this study's own solution of Komsa and Pasquarello's model, with the layers' calculated optical permittivities. That leaves a lone hole at its nearest interface, with the thick layer on each side going on for ever, and with any layer of under 8.5 Å between them as it is. No layer has free carriers. The defect has the lowest form that a search found near its site, from starts that were built by rule or proposed by learned potentials. It's named as it was built, and its bonds show what it became. Only a few of the added and near atoms have a hole. Most near ones were picked for a bond to an added atom or for the largest change of their potential in our DFT code, so they aren't typical. Each charge has the spin that a search for lower electronic states found in our DFT code, and keeps it with the hole. Of the charges that stayed at the defect, those given are up to three that HSE06 has lowest as the Fermi level crosses the upper half of the gap of amorphous In₂O₃, with the one at its top, and the neutral one of a bare O vacancy. None under −4 was tried, and those over +4 only for some impurities and added protons. The defect's own images are removed by that model too, with static permittivities, and its cell is lined up with the clean stack at the far atoms. The PAW files are Al_GW, H, Hf_sv_GW, In_d and O. VASP's warning from BRMIX comes once, as a charged cell's run starts from neutral atoms' densities, and is harmless there. Where mixing didn't settle, a run went on by direct minimisation, and any error from FEXCP is that first try's.", "known_errors": "Against measurements, this study's HSE06 values (r²SCAN's at metals) were off on average by 0.32 eV (28.4%) in 55 shifts of atoms at interfaces or defects (with the right sign in 50 of the 51 of 0.3 eV or more), 0.33 eV (12.1%) in 16 shifts between layers (with the right sign in 16 of the 16 of 0.3 eV or more) and 0.42 eV (42% of a typical shift of 1 eV) in 38 lines counted from another element's or from a metal's Fermi level. Our marks are 25% with nine right signs in ten for each of the first two groups, and 0.5 eV for the third. By those, the first misses. Without GeO₂'s values, whose miss led us to change Ge's PAW file, the first group was 0.29 eV (26.6%) off, and the first misses. 49 more measured values have no calculated one. A measured peak's assignment to a bonding is itself often inferred, and some were measured on another shell, as Ga's and Ge's 3d. Of the shifts in the first two groups, O's 12 were 0.50 eV (32.1%) off. As a test of the frozen core, HSE06's shifts between gas molecules were set against all-electron ΔSCF in PySCF: Al 2p was, on average over 2 shifts, 0.15 eV (12%) off; O 1s was, on average over 15 shifts, 0.02 eV (1%) off. In r²SCAN, a cell of twice the area moved six shifts in three clean stacks by up to 0.04 eV (4% of a shift of 1 eV), and a 4 × 4 mesh of k-points by up to 0.01. A shift between two layers includes this model's interface dipole. Its error can only be judged from the band offsets, which have the functional's own error too. Over this study's defects the size checks average 0.02, 0.03 and 0.07 eV at charges 0, ±1 and ±2 (about 9, 3 and 6% of the initial-state changes), though far-reaching forms have none. At ±3 and ±4, where few have one, the correction for the defect's images averages 0.4 eV (25%). No higher charge has one, so those are the least sure. ", "notes": ["With the defect in charge +3, some of its carriers may lie in one of the stack's own traps, and not on the defect; 8 bonds beyond the defect's own atoms have formed or broken, so the changes include a rearrangement of the stack.", "With the defect in charge +1, 12 bonds beyond the defect's own atoms have formed or broken, so the changes include a rearrangement of the stack."], "conventions": "A shift is positive where the binding energy is higher, and counts from a layer's mean line in the clean stack: O 1s from that of the amorphous In₂O₃. A mean line is that of the layer's regular inner atoms, with their mean initial state and the mean screening of up to three of them. A shift's initial-state part is that of the core's Kohn–Sham level in the ground state, and its final-state part is the rest, which comes from how the hole is screened. Each binding energy is calculated as a difference from the same line in a gas, and put on an absolute scale by the measured Al 2p at 79.33 eV in Al(C₅H₇O₂)₃ (as given in Schaaf, Lawrence Berkeley Laboratory preprint LBL-4176, 1975, on an old scale that is probably about 0.2 eV low) and O 1s at 539.9 eV in H₂O (as given in Huang, J. Chem. Theory Comput., 20, 7990, 2024). A shift uses no measured value. The valence edge of amorphous In₂O₃ is its bulk's, at the layer's middle in the clean stack, in each functional's own bands, and a crystal's includes spin–orbit coupling. Its distance from this cell's last filled level is our DFT code's, with r²SCAN's for PBEsol. A measurement from the Fermi level is higher by that level's height over the edge. An IAO charge is an atom's charge in our DFT code's intrinsic atomic orbitals, in HSE06, without the hole. Atoms keep their numbers in the clean stack. A depth counts from the plane that divides two layers, which an interface's own atoms can lie on either side of. Interface 1 is amorphous In₂O₃ under amorphous HfO₂. Interface 2 is amorphous In₂O₃ over amorphous HfO₂. Added atoms follow the last. A change is an atom's binding energy with the defect, less its own in the clean stack. Places in Å count from the defect's centre, with z across the layers. In the model of the images the defect is three Gaussian charges of either sign, at that centre and 4 Å above and below it, which add up to its own and are fitted to the far atoms' levels.", "mean_lines_of_the_clean_stack": [{"line": "O 1s", "layer": "amorphous In₂O₃", "inner_atoms": 43, "of_which_a_hole_counts_in_the_mean": 3, "shift_eV": "the zero", "O 1s binding energy from the valence edge of amorphous In₂O₃, eV": {"HSE06": 527.44, "r²SCAN": 528.15, "PBEsol": 528.51}, "standard_deviation_of_their_initial_state_shifts_in_PBEsol_eV": 0.33, "slope_of_the_layer's_initial_state_shifts_along_z_in_PBEsol_eV_per_nm": -0.18, "part of the line that is screening by the other layers, in the continuum model, eV": 0.0}, {"line": "O 1s", "layer": "amorphous HfO₂", "inner_atoms": 40, "of_which_a_hole_counts_in_the_mean": 3, "shift_eV": {"HSE06": 0.18, "r²SCAN": 0.19, "PBEsol": 0.23}, "O 1s binding energy from the valence edge of amorphous In₂O₃, eV": {"HSE06": 527.63, "r²SCAN": 528.35, "PBEsol": 528.74}, "standard_deviation_of_their_initial_state_shifts_in_PBEsol_eV": 0.23, "slope_of_the_layer's_initial_state_shifts_along_z_in_PBEsol_eV_per_nm": 0.0, "part of the line that is screening by the other layers, in the continuum model, eV": 0.0}], "the_same_atoms_in_the_clean_stack": [{"atom": "O226", "place": "5.6 Å into the amorphous In₂O₃ from interface 1", "bonds_angstrom": {"In34": 2.05, "In39": 2.062, "In46": 2.217}, "bond_angles_degrees": [105, 107, 132], "iao_charge": -0.82, "O 1s shift, eV": {"HSE06": -0.49, "r²SCAN": -0.48, "PBEsol": -0.47}, "parts_of_PBEsol's_shift_eV": {"initial_state": -0.48, "final_state": 0.01}}, {"atom": "O220", "place": "2.9 Å into the amorphous In₂O₃ from interface 1", "bonds_angstrom": {"In3": 2.048, "In21": 2.128, "In12": 2.181}, "bond_angles_degrees": [103, 118, 128], "iao_charge": -0.84, "O 1s shift, eV": {"HSE06": -0.75, "r²SCAN": -0.72, "PBEsol": -0.67}, "parts_of_PBEsol's_shift_eV": {"initial_state": -0.69, "final_state": 0.02}}, {"atom": "O107", "place": "1.0 Å into the amorphous In₂O₃ from interface 1", "bonds_angstrom": {"In24": 2.081, "Hf139": 2.103, "In12": 2.134}, "bond_angles_degrees": [108, 124, 127], "iao_charge": -0.81, "O 1s shift, eV": {"HSE06": -0.31, "r²SCAN": -0.29, "PBEsol": -0.26}, "parts_of_PBEsol's_shift_eV": {"initial_state": -0.4, "final_state": 0.14}}], "with_the_defect": [{"charge": "+3", "net_spin_moment_mu_B": 0, "place": "4.1 Å into the amorphous In₂O₃ from interface 1", "new_bonds_angstrom": {"In13–O174": 2.29, "O61–Al251": 1.79, "O107–O197": 1.45, "O111–Al251": 1.75, "O130–Al251": 1.8, "O220–Al251": 1.82, "O226–H252": 0.98}, "broken_bonds_angstrom": {"In5–O239": 3.28, "In7–O61": 3.85, "In46–O226": 2.54, "O113–Hf142": 3.02, "O129–Hf131": 3.26, "Hf169–O183": 3.27}, "atoms_with_a_hole": [{"atom": "Al251", "which": "added", "place": "3.3 Å into the amorphous In₂O₃ from interface 1", "bonds_angstrom": {"O111": 1.753, "O61": 1.787, "O130": 1.805, "O220": 1.821}, "iao_charge": 1.27, "Al 2p binding energy from the valence edge of amorphous In₂O₃, eV": {"HSE06": 71.42, "r²SCAN": 72.1, "PBEsol": 72.38}}, {"atom": "O226", "which": "bonded to the added H", "place": "5.6 Å into the amorphous In₂O₃ from interface 1", "bonds_angstrom": {"H252": 0.977, "In39": 2.155, "In34": 2.176}, "bond_angles_degrees": [111, 112, 128], "iao_charge": -0.73, "O 1s shift, eV": {"HSE06": 2.3, "r²SCAN": 2.26, "PBEsol": 2.04}, "parts_of_PBEsol's_shift_eV": {"initial_state": 1.29, "final_state": 0.75}, "change_eV": {"HSE06": 2.79, "r²SCAN": 2.75, "PBEsol": 2.5}, "parts_of_PBEsol's_change_eV": {"initial_state": 1.78, "final_state": 0.72}}, {"atom": "O220", "which": "bonded to the added Al", "place": "3.2 Å into the amorphous In₂O₃ from interface 1", "bonds_angstrom": {"Al251": 1.821, "In3": 2.086, "In21": 2.283}, "bond_angles_degrees": [97, 112, 131], "iao_charge": -0.88, "O 1s shift, eV": {"HSE06": 0.4, "r²SCAN": 0.41, "PBEsol": 0.38}, "parts_of_PBEsol's_shift_eV": {"initial_state": 0.05, "final_state": 0.33}, "change_eV": {"HSE06": 1.14, "r²SCAN": 1.13, "PBEsol": 1.06}, "parts_of_PBEsol's_change_eV": {"initial_state": 0.73, "final_state": 0.33}}, {"atom": "O107", "which": "4.5 Å from the defect's centre", "place": "0.2 Å into the amorphous In₂O₃ from interface 1", "bonds_angstrom": {"O197": 1.451, "Hf139": 2.108, "In24": 2.168}, "bond_angles_degrees": [73, 108, 135], "iao_charge": -0.4, "O 1s shift, eV": {"HSE06": 3.02, "r²SCAN": 2.86, "PBEsol": 2.7}, "parts_of_PBEsol's_shift_eV": {"initial_state": 2.45, "final_state": 0.25}, "change_eV": {"HSE06": 3.33, "r²SCAN": 3.14, "PBEsol": 2.97}, "parts_of_PBEsol's_change_eV": {"initial_state": 2.84, "final_state": 0.13}}], "near_atoms_angstrom": {"O220": [-0.46, -0.35, 0.93], "H252": [-1.33, 0.04, -0.81], "Al251": [1.33, -0.04, 0.81], "O111": [1.86, -0.07, -0.86], "O226": [-2.0, -0.11, -1.49], "In3": [-1.98, 0.79, 1.8], "O130": [1.7, -1.65, 1.54], "O61": [1.85, 1.48, 1.58], "In21": [-0.33, -2.43, 1.88], "O217": [-2.5, 2.07, 0.27], "O109": [0.74, -0.04, -3.47], "In39": [-1.17, -1.22, -3.14], "O120": [-3.42, -0.74, 1.39], "In46": [-3.24, -1.95, -0.25], "In44": [2.13, -3.29, 0.1], "O97": [-2.3, -2.79, -1.87], "In34": [-3.51, 1.46, -1.54], "O87": [4.13, -0.6, 1.03], "O107": [2.17, 0.52, 3.88]}, "PBEsol's initial-state changes of the near atoms' lines, with no hole, eV": {"O220 1s": 0.73, "O111 1s": 0.05, "O226 1s": 1.78, "In3 3d": 0.61, "O130 1s": 0.66, "O61 1s": 0.49, "In21 3d": 0.62, "O217 1s": 0.46, "O109 1s": 0.43, "In39 3d": 0.6, "O120 1s": 0.53, "In46 3d": 0.58, "In44 3d": 0.38, "O97 1s": 0.56, "In34 3d": 0.67, "O87 1s": 0.06, "O107 1s": 2.84}}, {"charge": "+1", "net_spin_moment_mu_B": 0, "place": "3.5 Å into the amorphous In₂O₃ from interface 1", "new_bonds_angstrom": {"In2–O216": 2.37, "In13–O174": 2.23, "In51–O61": 2.36, "O61–Al251": 2.05, "O87–Al251": 1.84, "O107–Al251": 1.85, "O111–Al251": 1.8, "O130–Al251": 1.94, "Hf139–O250": 2.37, "O220–H252": 0.97}, "broken_bonds_angstrom": {"In2–O79": 2.81, "In13–O90": 2.9, "In24–O61": 3.02, "In39–O109": 2.76, "In51–O83": 2.83, "O129–Hf131": 3.13, "Hf139–O224": 3.19, "Hf169–O183": 3.22}, "atoms_with_a_hole": [{"atom": "Al251", "which": "added", "place": "3.1 Å into the amorphous In₂O₃ from interface 1", "bonds_angstrom": {"O111": 1.8, "O87": 1.84, "O107": 1.845, "O130": 1.945, "O61": 2.051}, "iao_charge": 1.23, "Al 2p binding energy from the valence edge of amorphous In₂O₃, eV": {"HSE06": 71.72, "r²SCAN": 72.4, "PBEsol": 72.62}}, {"atom": "O226", "which": "3.4 Å from the defect's centre", "place": "5.4 Å into the amorphous In₂O₃ from interface 1", "bonds_angstrom": {"In39": 2.06, "In34": 2.077, "In46": 2.282}, "bond_angles_degrees": [102, 105, 123], "iao_charge": -0.83, "O 1s shift, eV": {"HSE06": -0.1, "r²SCAN": -0.11, "PBEsol": -0.09}, "parts_of_PBEsol's_shift_eV": {"initial_state": -0.06, "final_state": -0.03}, "change_eV": {"HSE06": 0.39, "r²SCAN": 0.38, "PBEsol": 0.38}, "parts_of_PBEsol's_change_eV": {"initial_state": 0.42, "final_state": -0.04}}, {"atom": "O220", "which": "bonded to the added H", "place": "3.0 Å into the amorphous In₂O₃ from interface 1", "bonds_angstrom": {"H252": 0.973, "In3": 2.104, "In21": 2.219}, "bond_angles_degrees": [104, 115, 123], "iao_charge": -0.77, "O 1s shift, eV": {"HSE06": 1.41, "r²SCAN": 1.41, "PBEsol": 1.26}, "parts_of_PBEsol's_shift_eV": {"initial_state": 0.41, "final_state": 0.85}, "change_eV": {"HSE06": 2.15, "r²SCAN": 2.13, "PBEsol": 1.94}, "parts_of_PBEsol's_change_eV": {"initial_state": 1.1, "final_state": 0.84}}, {"atom": "O107", "which": "bonded to the added Al", "place": "1.4 Å into the amorphous In₂O₃ from interface 1", "bonds_angstrom": {"Al251": 1.845, "In24": 2.107, "Hf139": 2.14}, "bond_angles_degrees": [112, 119, 128], "iao_charge": -0.82, "O 1s shift, eV": {"HSE06": 0.54, "r²SCAN": 0.53, "PBEsol": 0.5}, "parts_of_PBEsol's_shift_eV": {"initial_state": 0.08, "final_state": 0.42}, "change_eV": {"HSE06": 0.85, "r²SCAN": 0.82, "PBEsol": 0.76}, "parts_of_PBEsol's_change_eV": {"initial_state": 0.47, "final_state": 0.29}}], "near_atoms_angstrom": {"O220": [-1.36, -0.29, 0.53], "Al251": [1.52, 0.23, 0.43], "H252": [-1.52, -0.23, -0.43], "O111": [1.17, -0.12, -1.3], "O130": [1.01, -1.56, 1.0], "O107": [1.22, 0.94, 2.11], "In21": [-1.03, -2.35, 1.29], "O61": [2.05, 2.11, -0.19], "In51": [1.27, 1.69, -2.37], "In3": [-2.81, 1.0, 1.35], "O87": [3.24, -0.41, 0.52], "O226": [-2.88, 0.01, -1.87], "O217": [-3.25, 2.3, -0.18], "In29": [2.92, -1.87, 2.15], "In15": [3.77, -0.62, -1.53], "In39": [-2.15, -0.94, -3.55], "O225": [-3.04, -2.9, 0.9], "O120": [-4.27, -0.53, 0.91], "In46": [-3.98, -1.68, -0.81]}, "PBEsol's initial-state changes of the near atoms' lines, with no hole, eV": {"O220 1s": 1.1, "O111 1s": -0.28, "O130 1s": 0.21, "O107 1s": 0.47, "In21 3d": 0.36, "O61 1s": 0.23, "In51 3d": -0.11, "In3 3d": 0.47, "O87 1s": 0.45, "O226 1s": 0.42, "O217 1s": 0.15, "In29 3d": 0.39, "In15 3d": 0.31, "In39 3d": 0.17, "O225 1s": 0.16, "O120 1s": 0.13, "In46 3d": 0.15}}], "agreement_of_the_functionals_on_the_changes": {"margin": 0.1, "all methods": {"on_each_atom's_sign": {"agree": 6, "disagree": 0}, "on_each_pair's_order": {"agree": 15, "disagree": 0}}, "r²SCAN against HSE06": {"on_each_atom's_sign": {"agree": 6, "disagree": 0}, "on_each_pair's_order": {"agree": 15, "disagree": 0}, "mean_difference": -0.05, "mean_absolute_difference_as_percent_of_the_mean_size": 2.8, "mean_absolute_difference_in_changes_between_atoms_as_percent_of_their_mean_size": 4.6}, "PBEsol against HSE06": {"on_each_atom's_sign": {"agree": 6, "disagree": 0}, "on_each_pair's_order": {"agree": 15, "disagree": 0}, "mean_difference": -0.173, "mean_absolute_difference_as_percent_of_the_mean_size": 9.8, "mean_absolute_difference_in_changes_between_atoms_as_percent_of_their_mean_size": 11.6}}, "median minutes for one hole on 32 CPUs, with each functional starting from the last one's orbitals": {"PBEsol": 8.0, "r²SCAN": 7.4, "HSE06": 55.6}, "run_times": ["single points of the ground state in VASP, in PBEsol, then r²SCAN, then HSE06, 3 runs (250 to 251 atoms): 4,957 to 5,432 s each on 32 vCPUs (AMD EPYC, Intel Xeon).", "single points with a core hole in VASP, in PBEsol, then r²SCAN, then HSE06, 17 runs (250 to 251 atoms): 3,072 to 5,224 s each on 32 vCPUs (AMD EPYC, Intel Xeon)."]}